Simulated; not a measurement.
{"formula": "Sr2Sb2O7", "space_group": "Imma", "property": "barrier to an ion's migration", "of": {"ion": "Sr", "charge": 2, "mechanism": "interstitial", "path": "the easiest"}, "method": {"name": "r²SCAN in a supercell, on paths from nudged elastic bands in the learned potential PET-MAD", "program": "The DFT code, with UPET 0.3.1 and ASE 3.30 for the paths", "known_error": "For insulators' own interstitials we have compared only four barriers with measurements, and plain r²SCAN was 0.2 to 0.4 eV too low for F in three fluorites, and 0.06 for Ag in AgBr."}, "notes": ["The barrier is the least energy, above the lowest form of one isolated interstitial, at which the hops that were found join into an endless path. The energy to make the interstitial, its binding to other defects, and zero-point motion are left out.", "The supercell has 88 atoms and repeats every 10.7 Å, with the crystal's lattice held. The interstitial is made by adding Sr²⁺, against a uniform background charge, so no polaron goes with it.", "The potential's own figures, the hops' lengths and the size corrections come from structures that the learned potential PET-MAD relaxed and DFT didn't. The potential was trained on r²SCAN, and has no notion of charge.", "Each energy has its own size correction, for the strain between the defect and its periodic copies, which the potential finds in a cell of 176 atoms.", "An element's sites are numbered in the order in which the structure lists them.", "The search follows a limited number of forms and hops, and can miss a lower path.", "Fixed settings of the search for hops, unless a run says otherwise: BFGS relaxes the defect's forms to 0.015 eV/Å or for 150 steps, whichever comes first. Each hop is first relaxed halfway along, in up to 5 of the roomiest ways past the atoms in between. Only hops that may bear on a barrier, and a few more, get a band, by one of those ways. Another way gets one only if its middle lies below that band's top, so a lower way can be missed. A band starts with 5 to 9 images between its ends, and has springs of 1 eV/Å² and the improved tangent. FIRE moves it to 0.3 eV/Å or for 25 steps, and then, with its top image climbing and looser limits for the others, to 0.04 eV/Å or for 80 steps. A band that passes a resting place is split there. A top image that hasn't settled is then moved on its own, by BFGS. A hop is given up if its ends relax to other places, if over 0.12 eV/Å is left on its top image, or if an atom jumps over 2.2 Å between images. In a larger cell BFGS relaxes each form and saddle to 0.01 eV/Å or for 110 steps, with a saddle kept from moving along its unstable mode, or along its band if none is found. It counts as lost there if its fastest atom's distance to one of its 4 nearest neighbours changes by over 0.3 Å. Any band still running 120 minutes into the search is stopped, and so is any relaxation at 180 minutes.", "Fixed settings of the denser bands in PET-MAD: up to 12 hops that still have no saddle, and may decide the easiest path or the barrier that was asked for, get such bands from two starts, and keep the lower. Those have 7 to 35 images between their ends, whatever number the run has set, and springs of 5 eV/Å². FIRE moves them whole for up to 250 steps, and only then do their top images climb, by BFGS. They are given up 220 minutes into the search, and in this potential the search's other two limits on time are 180 minutes longer than usual.", "Fixed settings of DFT's correction of a hop: it takes up to 10 quasi-Newton steps, which start from the potential's force constants and move no atom over 0.2 Å. They end once the next is predicted to change the energy by under 0.02 eV, or 0.06 after the last that is allowed, and that change is added. A saddle whose first forces reach 0.15 eV/Å (rms) is also tested by a step off it, if any step is left.", "The values leave out spin–orbit coupling.", "The remaining notes are on the crystal's structure and ground state.", "The gap in r²SCAN is typically 20 to 30% too narrow, by our tests."], "structure": {"cell": {"a": 7.483, "b": 10.4, "c": 7.713}, "sites": [["Sr", "4a", 0, 0, 0], ["Sr", "4c", 0.25, 0.25, 0.25], ["Sb", "4b", 0, 0, 0.5], ["Sb", "4d", 0.25, 0.25, 0.75], ["O", "4e", 0, 0.25, 0.8467], ["O", "8h", 0, 0.0913, 0.2819], ["O", "16j", 0.203, 0.1188, 0.5695]], "relaxed_in": "r²SCAN", "starting_structure": "a calculated one from the Materials Project"}, "values": {"barrier_eV": 0.06, "path_crosses_the_crystal": "along a", "hops_calculated_in_DFT": [{"between": "form A and form B", "atoms_move_by_Å": [1.37, 1.32], "saddle_above_the_lowest_form_eV": 0.06}], "energy_above_the_lowest_form_eV": {"form A": 0.0, "form B": 0.01, "form C": 0.01}, "neighbours_of_the_ion_that_moves_farthest": {"at_the_limiting_saddle": "5 O at 2.25 to 2.44 Å and 1 Sb at 3.03 Å", "nearest_other_atom_there": "Sr at 2.78 Å", "nearest_O_there_had_they_not_moved": "1.88 to 2.39 Å"}, "size_correction_in_the_barrier_eV": -0.02, "by_the_learned_potential_alone": {"barrier_eV": 0.1, "energies_along_the_limiting_hop_without_size_correction_eV": [0.0, 0.05, 0.1, 0.12, 0.11, 0.09, 0.09], "limiting_hop_bows_by_Å": 0.0}}, "ground_state": {"method": "r²SCAN", "program": "dft", "energy_above_hull_meV_per_atom": 0, "magnetic_order": "none"}, "notes_on_the_results": {"notes": ["As the potential relaxes it, without DFT, the interstitial can rest in several forms. Form A is a pair of Sr atoms 2.64 Å apart, in place of one on a site of Sr2. Form B, which is 0.06 eV higher, is at (0.00, 0.25, 0.06), with 3 O at 2.22 to 2.35 Å, 4 more O at 2.71 Å, 2 Sb at 3.21 Å and 4 Sr at 2.94 to 2.99 Å. Form C, which is 0.02 eV higher, is at (0.50, 0.25, 0.04), with 6 O at 2.28 to 2.33 Å, 1 more O at 2.93 Å, 4 Sb at 2.87 to 3.05 Å and 2 Sr at 2.97 Å.", "For 1 of the other forms, DFT's energy is that of a structure which the potential relaxed and DFT didn't, since DFT's forces on it were already small.", "On the potential's interstitial and saddle, r²SCAN found forces of 0.09 eV/Å (rms). Relaxing them in r²SCAN moved atoms by up to 0.05 Å. That took 1 step for the interstitial and 1 step for the saddle.", "Of 17 candidate hops, the potential has a finished band for 7. The search dropped 4 of the 17 beforehand, for lying over about 5 eV halfway or for sliding to another resting place. With no correction for the cell's size, it has the limiting hop's top at 0.12 eV. The lowest hops that this calculation left to the potential are one from form A to form C, in which 2 atoms move together, by 2.43 and 1.32 Å, with its top at 1.19 eV; one from form A to form A, in which 4 atoms move together, by 3.01, 3.01, 1.32 and 1.32 Å, at 1.88 eV; one from form A to form C, in which 2 atoms move, but not in step, by 5.04 and 1.32 Å, at 3.57 eV by a path that bows 2.2 Å. Those with no finished band include one from form B to form C, in which 2 atoms move, by 2.49 and 2.39 Å, whose roughly relaxed middle lies at 0.36 eV.", "No barrier is given for all three directions, since the search in the learned potential failed to reach the saddle of a hop that may decide the barrier, and a second search, in PET-OMat, gave no sound path either.", "In the supercell the potential has 0.12 eV for the saddle that limits its own easiest path, and on the same structures, with no atom moved, a second potential, PET-OMat, has 0.11 eV."]}, "run_times": {"this_property": ["The learned potential PET-MAD, relaxations and nudged elastic bands for an interstitial's hops, then single points of the smaller cell in PET-OMat (89 atoms, at least 7 paths, minima and saddles relaxed again with 177 atoms): 46 min on 16 vCPUs (Intel Xeon).", "The learned potential PET-MAD, finite-difference Hessian to precondition DFT's steps, 4 runs (89 atoms): 2.5 to 2.6 min each on 4 vCPUs (AMD EPYC), summing to 10 min.", "r²SCAN single point, 7 runs (89 atoms, 1 k-point, charged cell): 38 to 49 s each on 4 vCPUs (Intel Xeon), summing to 4.9 min.", "Together these used 13 vCPU-hours."]}}